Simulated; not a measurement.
{"material": "monolayer ZrS₂ on Mg(10-10)", "family": "contacts to monolayer semiconductors", "design": {"channel": "ZrS2", "contact": "Mg", "face": "(10-10)"}, "system": "monolayer ZrS₂ on Mg(10-10)", "channel": "ZrS₂", "contact": "Mg", "contact_structure": "hcp", "contact_face": "(10-10)", "method": "One unstrained sheet on a slab of the contact, relaxed in r²SCAN+rVV10 by our DFT code, with 0.1 eV of Gaussian smearing, from a structure that the learned potential PET-MAD had chosen and relaxed. The Fermi level and the electrostatic potential are from r²SCAN+rVV10 single points in our DFT code. The work of separation is from r²SCAN+rVV10 single points on the whole and its two parts, in our DFT code. The free sheet's HSE06 band edges, from our DFT code, with corrections for spin–orbit coupling and the k-mesh from r²SCAN+rVV10 in VASP 6.6.1 (our patched build), are placed by the electrostatic potential at the sheet's innermost atoms. The values are the cells' weighted mean. The sheet can shift the work function even of this contact's underside, so that is taken from a single point on each bare slab, with the contact's atoms left in place, in r²SCAN+rVV10 in our DFT code. The change in the vacuum level is counted from that bare underside too, so it includes any change that the sheet makes by moving the contact's top atoms.", "check_against_measurements": {"summary": "Against published spectra of 18 monolayers on clean conductors (such as those of Bruix et al.), hole barriers were 0.20 eV off (root mean square, and 0.64 at worst), and the change from one channel to another 0.13 eV off, while three monolayer transistors' electron barriers (Xing et al. and Liu et al.) were 0.16 to 0.63 eV under the calculated ones. The change from one contact to another is much less sure: in those spectra it was 0.23 eV off, no better than predicting no change (0.20), and in devices, mostly of thicker flakes that were calculated as one sheet, it was 0.34 eV off against 0.42, a gain that rests on one laboratory's series, with only 5 of 14 large calculated changes measured at half their size or more. One more measured contact gave no result, as its relaxation didn't settle. A later comparison, with one spectrum each of MoSSe, WSSe, PtTe₂, phosphorene, arsenene and PbI₂ (such as that of Sakano et al.), was worse: their hole barriers were 0.38 eV off (0.73 for phosphorene), and a change of channel 0.41 eV, against 0.73 for predicting none. Beyond those, only the dichalcogenides of Mo and W, PtSe₂, InSe and GaSe were compared. The other properties, the metallic compounds and most of the other contacts weren't.", "properties": {"electron barrier": {"bar": "missed, with an error of 0.23 eV in a change of contact in spectra, against 0.20 for predicting no change, though it met the bar in devices and, over all the spectra, for a change of channel", "least_change_taken_as_resolved": "0.45 eV"}, "hole barrier": {"bar": "missed, with an error of 0.23 eV in a change of contact in spectra, against 0.20 for predicting no change, though it met the bar in devices and, over all the spectra, for a change of channel", "least_change_taken_as_resolved": "0.45 eV"}}, "failed": {"a barrier's change between two contacts, against spectra": "an error in a change of 0.23 eV, against a bar of 0.40 and 0.20 for predicting no change, though it beat that against devices"}}, "limits": "This is an ideal, clean and static contact to an undoped sheet, unlike a metal that is evaporated straight onto one. The free sheet's edges are moved rigidly, which leaves out the contact's screening of the gap and the mixing of their states. Barriers read from transistors can be far lower. Only pure Fe, Co and Ni have spin, and no charge density wave is looked for, though a contact's free top layer can relax into one. A thin slab's work function and the change in its vacuum level swing with its thickness, and the sheet can settle differently on each slab. Here the two slabs' changes are 0.10 eV apart (2.8% of the work function).", "caution": "Some of these results are doubtful; see the notes after them.", "definitions": "The electron barrier is the sheet's conduction edge less the Fermi level, and the hole barrier the Fermi level less its valence edge. The spacing is between the two facing planes of atoms. The work of separation parts the two without letting either relax.", "free_sheet": {"structure": "1T", "lattice_A": [3.678, 3.678], "ionisation_energy_eV": 7.059, "electron_affinity_eV": 5.073}, "values": {"electron_barrier_eV": 0.337, "hole_barrier_eV": 1.649, "work_function_of_slab_underside_eV": 3.629, "vacuum_level_change_on_adding_sheet_eV": 1.601, "rigid_work_of_separation_J_per_m2": 1.122, "spacing_between_outer_planes_A": 1.901}, "cells": [{"contact_thickness": "8 planes", "contact_strains": [0.0037, -0.018], "area_A2": 128.88, "weight": 0.5, "values": {"electron_barrier_eV": 0.352, "hole_barrier_eV": 1.634, "work_function_of_slab_underside_eV": 3.596, "vacuum_level_change_on_adding_sheet_eV": 1.652, "rigid_work_of_separation_J_per_m2": 1.093, "spacing_between_outer_planes_A": 1.904}, "largest_force_eV_per_A": 0.033, "structure_from_learned_potential": {"cell_A": [[-0.0, 6.371, 0.0], [-20.23, -3.185, 0.0], [0.0, 0.0, 28.025]], "symbols": ["Zr", "S", "S", "Zr", "S", "S", "Zr", "S", "S", "Zr", "S", "S", "Zr", "S", "S", "Zr", "S", "S", "Zr", "S", "S", "Zr", "S", "S", "Zr", "S", "S", "Zr", "S", "S", "Zr", "S", "S", "Mg", "Mg", "Mg", "Mg", "Mg", "Mg", "Mg", "Mg", "Mg", "Mg", "Mg", "Mg", "Mg", "Mg", "Mg", "Mg", "Mg", "Mg", "Mg", "Mg", "Mg", "Mg", "Mg", "Mg", "Mg", "Mg", "Mg", "Mg", "Mg", "Mg", "Mg", "Mg", "Mg", "Mg", "Mg", "Mg", "Mg", "Mg", "Mg", "Mg", "Mg", "Mg", "Mg", "Mg", "Mg", "Mg", "Mg", "Mg", "Mg", "Mg", "Mg", "Mg", "Mg", "Mg", "Mg", "Mg", "Mg", "Mg", "Mg", "Mg", "Mg", "Mg", "Mg", "Mg"], "positions_A": [[-20.922, 0.542, 19.616], [-20.862, 2.654, 21.014], [-19.066, 1.56, 17.968], [-17.247, 0.467, 19.583], [-17.205, 2.61, 21.01], [-15.383, 1.587, 18.06], [-18.98, 3.696, 19.576], [-19.051, 5.806, 21.011], [-17.17, 4.753, 17.991], [-13.466, 0.482, 19.539], [-13.518, 2.604, 20.982], [-11.628, 1.554, 17.925], [-15.378, 3.745, 19.623], [-15.348, 5.862, 20.996], [-13.591, 4.74, 17.924], [-9.832, 0.559, 19.622], [-9.873, 2.676, 20.996], [-8.037, 1.57, 18.0], [-11.756, 3.678, 19.538], [-11.695, 5.792, 20.983], [-9.826, 4.771, 18.057], [-6.231, 0.518, 19.583], [-6.159, 2.625, 21.015], [-4.322, 1.571, 18.023], [-7.974, 3.649, 19.592], [-8.01, 5.799, 21.013], [-6.154, 4.748, 17.98], [-2.497, 0.461, 19.606], [-2.492, 2.614, 21.024], [-0.661, 1.574, 18.035], [-4.288, 3.722, 19.61], [-4.351, 5.834, 21.015], [-2.488, 4.754, 18.024], [0.03, -0.014, 16.16], [-5.088, -0.012, 16.154], [-10.149, 0.029, 16.148], [-15.134, -0.03, 16.171], [0.018, 3.194, 16.155], [-5.073, 3.191, 16.157], [-10.154, 3.153, 16.171], [-15.141, 3.221, 16.149], [-2.528, 4.775, 15.254], [-7.599, 4.78, 15.154], [-12.645, -1.589, 15.168], [-17.676, -1.59, 15.232], [-2.531, 1.593, 15.147], [-7.614, 1.595, 15.238], [-12.646, 1.599, 15.163], [-17.692, 1.594, 15.158], [0.0, 4.778, 13.422], [-5.057, 4.778, 13.422], [-10.115, -1.593, 13.422], [-15.172, -1.593, 13.422], [0.0, 1.593, 13.422], [-5.057, 1.593, 13.422], [-10.115, 1.593, 13.422], [-15.172, 1.593, 13.422], [-2.529, 3.185, 12.464], [-7.586, 3.185, 12.464], [-12.644, 3.185, 12.464], [-17.701, 3.185, 12.464], [-2.529, 0.0, 12.464], [-7.586, 0.0, 12.464], [-12.644, 0.0, 12.464], [-17.701, 0.0, 12.464], [0.0, 3.185, 10.61], [-5.057, 3.185, 10.61], [-10.115, 3.185, 10.61], [-15.172, 3.185, 10.61], [0.0, 0.0, 10.61], [-5.057, 0.0, 10.61], [-10.115, 0.0, 10.61], [-15.172, 0.0, 10.61], [-2.529, 1.593, 9.719], [-7.586, 1.593, 9.719], [-12.644, 1.593, 9.719], [-17.701, 1.593, 9.719], [-2.529, 4.778, 9.719], [-7.586, 4.778, 9.719], [-12.644, -1.593, 9.719], [-17.701, -1.593, 9.719], [0.0, 1.593, 7.81], [-5.057, 1.593, 7.81], [-10.115, 1.593, 7.81], [-15.172, 1.593, 7.81], [0.0, 4.778, 7.81], [-5.057, 4.778, 7.81], [-10.115, -1.593, 7.81], [-15.172, -1.593, 7.81], [-2.529, 0.0, 7.0], [-7.586, 0.0, 7.0], [-12.644, 0.0, 7.0], [-17.701, 0.0, 7.0], [-2.529, 3.185, 7.0], [-7.586, 3.185, 7.0], [-12.644, 3.185, 7.0], [-17.701, 3.185, 7.0]]}, "structure_after_dft": {"cell_A": [[-0.0, 6.371, 0.0], [-20.23, -3.185, 0.0], [0.0, 0.0, 28.025]], "symbols": ["Zr", "S", "S", "Zr", "S", "S", "Zr", "S", "S", "Zr", "S", "S", "Zr", "S", "S", "Zr", "S", "S", "Zr", "S", "S", "Zr", "S", "S", "Zr", "S", "S", "Zr", "S", "S", "Zr", "S", "S", "Mg", "Mg", "Mg", "Mg", "Mg", "Mg", "Mg", "Mg", "Mg", "Mg", "Mg", "Mg", "Mg", "Mg", "Mg", "Mg", "Mg", "Mg", "Mg", "Mg", "Mg", "Mg", "Mg", "Mg", "Mg", "Mg", "Mg", "Mg", "Mg", "Mg", "Mg", "Mg", "Mg", "Mg", "Mg", "Mg", "Mg", "Mg", "Mg", "Mg", "Mg", "Mg", "Mg", "Mg", "Mg", "Mg", "Mg", "Mg", "Mg", "Mg", "Mg", "Mg", "Mg", "Mg", "Mg", "Mg", "Mg", "Mg", "Mg", "Mg", "Mg", "Mg", "Mg", "Mg"], "positions_A": [[-20.914, 0.542, 19.685], [-20.861, 2.65, 21.088], [-19.082, 1.567, 18.046], [-17.241, 0.475, 19.649], [-17.192, 2.613, 21.064], [-15.379, 1.573, 18.1], [-18.993, 3.699, 19.652], [-19.055, 5.811, 21.078], [-17.187, 4.76, 18.06], [-13.47, 0.49, 19.608], [-13.534, 2.612, 21.039], [-11.633, 1.567, 18.001], [-15.375, 3.745, 19.667], [-15.35, 5.853, 21.052], [-13.577, 4.754, 18.004], [-9.836, 0.558, 19.67], [-9.869, 2.666, 21.057], [-8.02, 1.577, 18.074], [-11.742, 3.677, 19.608], [-11.68, 5.797, 21.04], [-9.83, 4.757, 18.101], [-6.218, 0.516, 19.663], [-6.158, 2.628, 21.088], [-4.335, 1.57, 18.098], [-7.974, 3.66, 19.661], [-8.024, 5.8, 21.073], [-6.137, 4.753, 18.059], [-2.494, 0.471, 19.684], [-2.49, 2.615, 21.094], [-0.656, 1.57, 18.098], [-4.298, 3.723, 19.688], [-4.351, 5.833, 21.095], [-2.494, 4.765, 18.107], [0.027, -0.006, 16.169], [-5.078, -0.004, 16.174], [-10.136, 0.021, 16.163], [-15.144, -0.01, 16.146], [0.012, 3.192, 16.174], [-5.061, 3.19, 16.177], [-10.148, 3.175, 16.151], [-15.151, 3.211, 16.162], [-2.525, 4.784, 15.252], [-7.583, 4.774, 15.123], [-12.658, -1.592, 15.161], [-17.677, -1.588, 15.222], [-2.528, 1.588, 15.112], [-7.609, 1.597, 15.234], [-12.63, 1.592, 15.151], [-17.704, 1.59, 15.128], [0.0, 4.778, 13.389], [-5.057, 4.778, 13.389], [-10.115, -1.593, 13.389], [-15.172, -1.593, 13.389], [0.0, 1.593, 13.389], [-5.057, 1.593, 13.389], [-10.115, 1.593, 13.389], [-15.172, 1.593, 13.389], [-2.529, 3.185, 12.434], [-7.586, 3.185, 12.434], [-12.644, 3.185, 12.434], [-17.701, 3.185, 12.434], [-2.529, 0.0, 12.434], [-7.586, 0.0, 12.434], [-12.644, 0.0, 12.434], [-17.701, 0.0, 12.434], [0.0, 3.185, 10.555], [-5.057, 3.185, 10.555], [-10.115, 3.185, 10.555], [-15.172, 3.185, 10.555], [0.0, 0.0, 10.555], [-5.057, 0.0, 10.555], [-10.115, 0.0, 10.555], [-15.172, 0.0, 10.555], [-2.529, 1.593, 9.685], [-7.586, 1.593, 9.685], [-12.644, 1.593, 9.685], [-17.701, 1.593, 9.685], [-2.529, 4.778, 9.685], [-7.586, 4.778, 9.685], [-12.644, -1.593, 9.685], [-17.701, -1.593, 9.685], [0.0, 1.593, 7.758], [-5.057, 1.593, 7.758], [-10.115, 1.593, 7.758], [-15.172, 1.593, 7.758], [0.0, 4.778, 7.758], [-5.057, 4.778, 7.758], [-10.115, -1.593, 7.758], [-15.172, -1.593, 7.758], [-2.529, 0.0, 6.948], [-7.586, 0.0, 6.948], [-12.644, 0.0, 6.948], [-17.701, 0.0, 6.948], [-2.529, 3.185, 6.948], [-7.586, 3.185, 6.948], [-12.644, 3.185, 6.948], [-17.701, 3.185, 6.948]]}}, {"contact_thickness": "10 planes", "contact_strains": [0.0037, -0.018], "area_A2": 128.88, "weight": 0.5, "values": {"electron_barrier_eV": 0.322, "hole_barrier_eV": 1.664, "work_function_of_slab_underside_eV": 3.663, "vacuum_level_change_on_adding_sheet_eV": 1.549, "rigid_work_of_separation_J_per_m2": 1.151, "spacing_between_outer_planes_A": 1.898}, "largest_force_eV_per_A": 0.016, "structure_from_learned_potential": {"cell_A": [[-0.0, 6.371, 0.0], [-20.23, -3.185, 0.0], [0.0, 0.0, 30.793]], "symbols": ["Zr", "S", "S", "Zr", "S", "S", "Zr", "S", "S", "Zr", "S", "S", "Zr", "S", "S", "Zr", "S", "S", "Zr", "S", "S", "Zr", "S", "S", "Zr", "S", "S", "Zr", "S", "S", "Zr", "S", "S", "Mg", "Mg", "Mg", "Mg", "Mg", "Mg", "Mg", "Mg", "Mg", "Mg", "Mg", "Mg", "Mg", "Mg", "Mg", "Mg", "Mg", "Mg", "Mg", "Mg", "Mg", "Mg", "Mg", "Mg", "Mg", "Mg", "Mg", "Mg", "Mg", "Mg", "Mg", "Mg", "Mg", "Mg", "Mg", "Mg", "Mg", "Mg", "Mg", "Mg", "Mg", "Mg", "Mg", "Mg", "Mg", "Mg", "Mg", "Mg", "Mg", "Mg", "Mg", "Mg", "Mg", "Mg", "Mg", "Mg", "Mg", "Mg", "Mg", "Mg", "Mg", "Mg", "Mg", "Mg", "Mg", "Mg", "Mg", "Mg", "Mg", "Mg", "Mg", "Mg", "Mg", "Mg", "Mg", "Mg", "Mg", "Mg", "Mg", "Mg"], "positions_A": [[-20.921, 0.546, 22.384], [-20.861, 2.657, 23.782], [-19.064, 1.563, 20.737], [-17.246, 0.47, 22.351], [-17.204, 2.613, 23.778], [-15.381, 1.591, 20.83], [-18.977, 3.699, 22.344], [-19.049, 5.809, 23.778], [-17.167, 4.756, 20.758], [-13.464, 0.485, 22.307], [-13.516, 2.607, 23.751], [-11.626, 1.557, 20.695], [-15.377, 3.748, 22.393], [-15.346, 5.866, 23.765], [-13.588, 4.744, 20.694], [-9.829, 0.562, 22.392], [-9.871, 2.679, 23.765], [-8.036, 1.574, 20.768], [-11.755, 3.681, 22.307], [-11.693, 5.795, 23.752], [-9.825, 4.774, 20.827], [-6.23, 0.521, 22.352], [-6.157, 2.628, 23.782], [-4.321, 1.573, 20.792], [-7.972, 3.652, 22.36], [-8.008, 5.801, 23.782], [-6.152, 4.751, 20.75], [-2.495, 0.463, 22.372], [-2.491, 2.617, 23.793], [-0.659, 1.577, 20.804], [-4.286, 3.726, 22.378], [-4.349, 5.837, 23.784], [-2.486, 4.755, 20.791], [0.032, -0.013, 18.93], [-5.087, -0.012, 18.924], [-10.148, 0.03, 18.918], [-15.132, -0.03, 18.942], [0.019, 3.195, 18.925], [-5.072, 3.191, 18.927], [-10.154, 3.154, 18.942], [-15.14, 3.222, 18.919], [-2.526, 4.775, 18.015], [-7.598, 4.78, 17.912], [-12.643, -1.588, 17.928], [-17.676, -1.589, 17.993], [-2.529, 1.593, 17.904], [-7.612, 1.595, 18.0], [-12.645, 1.6, 17.922], [-17.69, 1.594, 17.916], [0.0, 4.778, 16.194], [-5.057, 4.778, 16.194], [-10.115, -1.593, 16.194], [-15.172, -1.593, 16.194], [0.0, 1.593, 16.194], [-5.057, 1.593, 16.194], [-10.115, 1.593, 16.194], [-15.172, 1.593, 16.194], [-2.529, 3.185, 15.215], [-7.586, 3.185, 15.215], [-12.644, 3.185, 15.215], [-17.701, 3.185, 15.215], [-2.529, 0.0, 15.215], [-7.586, 0.0, 15.215], [-12.644, 0.0, 15.215], [-17.701, 0.0, 15.215], [0.0, 3.185, 13.382], [-5.057, 3.185, 13.382], [-10.115, 3.185, 13.382], [-15.172, 3.185, 13.382], [0.0, 0.0, 13.382], [-5.057, 0.0, 13.382], [-10.115, 0.0, 13.382], [-15.172, 0.0, 13.382], [-2.529, 1.593, 12.465], [-7.586, 1.593, 12.465], [-12.644, 1.593, 12.465], [-17.701, 1.593, 12.465], [-2.529, 4.778, 12.465], [-7.586, 4.778, 12.465], [-12.644, -1.593, 12.465], [-17.701, -1.593, 12.465], [0.0, 1.593, 10.595], [-5.057, 1.593, 10.595], [-10.115, 1.593, 10.595], [-15.172, 1.593, 10.595], [0.0, 4.778, 10.595], [-5.057, 4.778, 10.595], [-10.115, -1.593, 10.595], [-15.172, -1.593, 10.595], [-2.529, 0.0, 9.722], [-7.586, 0.0, 9.722], [-12.644, 0.0, 9.722], [-17.701, 0.0, 9.722], [-2.529, 3.185, 9.722], [-7.586, 3.185, 9.722], [-12.644, 3.185, 9.722], [-17.701, 3.185, 9.722], [0.0, 0.0, 7.8], [-5.057, 0.0, 7.8], [-10.115, 0.0, 7.8], [-15.172, 0.0, 7.8], [0.0, 3.185, 7.8], [-5.057, 3.185, 7.8], [-10.115, 3.185, 7.8], [-15.172, 3.185, 7.8], [-2.529, 4.778, 7.0], [-7.586, 4.778, 7.0], [-12.644, -1.593, 7.0], [-17.701, -1.593, 7.0], [-2.529, 1.593, 7.0], [-7.586, 1.593, 7.0], [-12.644, 1.593, 7.0], [-17.701, 1.593, 7.0]]}, "structure_after_dft": {"cell_A": [[-0.0, 6.371, 0.0], [-20.23, -3.185, 0.0], [0.0, 0.0, 30.793]], "symbols": ["Zr", "S", "S", "Zr", "S", "S", "Zr", "S", "S", "Zr", "S", "S", "Zr", "S", "S", "Zr", "S", "S", "Zr", "S", "S", "Zr", "S", "S", "Zr", "S", "S", "Zr", "S", "S", "Zr", "S", "S", "Mg", "Mg", "Mg", "Mg", "Mg", "Mg", "Mg", "Mg", "Mg", "Mg", "Mg", "Mg", "Mg", "Mg", "Mg", "Mg", "Mg", "Mg", "Mg", "Mg", "Mg", "Mg", "Mg", "Mg", "Mg", "Mg", "Mg", "Mg", "Mg", "Mg", "Mg", "Mg", "Mg", "Mg", "Mg", "Mg", "Mg", "Mg", "Mg", "Mg", "Mg", "Mg", "Mg", "Mg", "Mg", "Mg", "Mg", "Mg", "Mg", "Mg", "Mg", "Mg", "Mg", "Mg", "Mg", "Mg", "Mg", "Mg", "Mg", "Mg", "Mg", "Mg", "Mg", "Mg", "Mg", "Mg", "Mg", "Mg", "Mg", "Mg", "Mg", "Mg", "Mg", "Mg", "Mg", "Mg", "Mg", "Mg", "Mg", "Mg"], "positions_A": [[-20.914, 0.545, 22.444], [-20.862, 2.653, 23.848], [-19.078, 1.57, 20.808], [-17.241, 0.482, 22.416], [-17.191, 2.622, 23.827], [-15.376, 1.575, 20.866], [-18.994, 3.704, 22.415], [-19.055, 5.814, 23.839], [-17.183, 4.763, 20.822], [-13.474, 0.495, 22.381], [-13.533, 2.619, 23.805], [-11.634, 1.57, 20.77], [-15.374, 3.748, 22.431], [-15.351, 5.854, 23.821], [-13.575, 4.757, 20.772], [-9.83, 0.56, 22.432], [-9.864, 2.667, 23.823], [-8.022, 1.579, 20.833], [-11.739, 3.685, 22.38], [-11.677, 5.805, 23.806], [-9.832, 4.76, 20.865], [-6.214, 0.523, 22.423], [-6.156, 2.633, 23.845], [-4.332, 1.572, 20.853], [-7.975, 3.665, 22.422], [-8.019, 5.808, 23.833], [-6.137, 4.755, 20.818], [-2.494, 0.476, 22.442], [-2.489, 2.622, 23.851], [-0.653, 1.573, 20.857], [-4.294, 3.726, 22.444], [-4.348, 5.833, 23.851], [-2.49, 4.765, 20.862], [0.03, -0.006, 18.936], [-5.082, -0.004, 18.939], [-10.14, 0.02, 18.93], [-15.144, -0.012, 18.92], [0.014, 3.193, 18.939], [-5.066, 3.19, 18.94], [-10.149, 3.174, 18.922], [-15.152, 3.209, 18.93], [-2.526, 4.784, 18.02], [-7.587, 4.776, 17.884], [-12.659, -1.591, 17.925], [-17.674, -1.588, 17.989], [-2.529, 1.589, 17.877], [-7.611, 1.598, 17.998], [-12.63, 1.593, 17.915], [-17.702, 1.592, 17.888], [0.0, 4.778, 16.16], [-5.057, 4.778, 16.16], [-10.115, -1.593, 16.16], [-15.172, -1.593, 16.16], [0.0, 1.593, 16.16], [-5.057, 1.593, 16.16], [-10.115, 1.593, 16.16], [-15.172, 1.593, 16.16], [-2.529, 3.185, 15.186], [-7.586, 3.185, 15.186], [-12.644, 3.185, 15.186], [-17.701, 3.185, 15.186], [-2.529, 0.0, 15.186], [-7.586, 0.0, 15.186], [-12.644, 0.0, 15.186], [-17.701, 0.0, 15.186], [0.0, 3.185, 13.34], [-5.057, 3.185, 13.34], [-10.115, 3.185, 13.34], [-15.172, 3.185, 13.34], [0.0, 0.0, 13.34], [-5.057, 0.0, 13.34], [-10.115, 0.0, 13.34], [-15.172, 0.0, 13.34], [-2.529, 1.593, 12.452], [-7.586, 1.593, 12.452], [-12.644, 1.593, 12.452], [-17.701, 1.593, 12.452], [-2.529, 4.778, 12.452], [-7.586, 4.778, 12.452], [-12.644, -1.593, 12.452], [-17.701, -1.593, 12.452], [0.0, 1.593, 10.551], [-5.057, 1.593, 10.551], [-10.115, 1.593, 10.551], [-15.172, 1.593, 10.551], [0.0, 4.778, 10.551], [-5.057, 4.778, 10.551], [-10.115, -1.593, 10.551], [-15.172, -1.593, 10.551], [-2.529, 0.0, 9.71], [-7.586, 0.0, 9.71], [-12.644, 0.0, 9.71], [-17.701, 0.0, 9.71], [-2.529, 3.185, 9.71], [-7.586, 3.185, 9.71], [-12.644, 3.185, 9.71], [-17.701, 3.185, 9.71], [0.0, 0.0, 7.765], [-5.057, 0.0, 7.765], [-10.115, 0.0, 7.765], [-15.172, 0.0, 7.765], [0.0, 3.185, 7.765], [-5.057, 3.185, 7.765], [-10.115, 3.185, 7.765], [-15.172, 3.185, 7.765], [-2.529, 4.778, 6.977], [-7.586, 4.778, 6.977], [-12.644, -1.593, 6.977], [-17.701, -1.593, 6.977], [-2.529, 1.593, 6.977], [-7.586, 1.593, 6.977], [-12.644, 1.593, 6.977], [-17.701, 1.593, 6.977]]}}], "notes_on_the_results": {"notes": ["the sheet is chemically bound, by over 1 J/m², so mixed states may lie in its gap, and the barriers only say where the free sheet's edges would lie"]}, "run_times": ["starting structure from the learned potential PET-MAD, 2 runs (97 to 113 atoms): 51 to 70 s each on 16 vCPUs (AMD EPYC, Intel Xeon).", "r²SCAN+rVV10 relaxation in our DFT code, 2 runs (97 to 113 atoms): 211 to 385 s each on 60 vCPUs (AMD EPYC, Intel Xeon).", "r²SCAN+rVV10 single point in our DFT code, 2 runs (97 to 113 atoms): 71 to 146 s each on 60 vCPUs (AMD EPYC).", "r²SCAN+rVV10 single points on the whole and its two parts in our DFT code, 2 runs (97 to 113 atoms): 114 to 173 s each on 60 vCPUs (AMD EPYC).", "single point in r²SCAN+rVV10, in our DFT code, 2 runs (64 to 80 atoms): 42 to 56 s each on 16 vCPUs (AMD EPYC)."]}